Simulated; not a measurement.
{"formula": "Ca2Pt4GaSn3", "space_group": "P-4m2", "property": "orbital make-up of the electronic states", "method": {"name": "r²SCAN, with Löwdin's projections of the states", "program": "our DFT code", "known_error": "In our tests on 61 crystals, our DFT code and VASP agreed within 0.05 eV on a centre and 1 point on a share nine times in ten, but another choice of orbitals often changes a share by 10 to 60% of itself, and typically moves a centre by 0.1 eV, or by 0.3 for an early metal's d and 0.7 for a metal's p."}, "notes": ["Our DFT code projects the states on free atoms' orbitals, made orthogonal by Löwdin's method, and our own script averages over energy, so counts and shares are approximate.", "A shell's centre is the mean energy of the middle 80% of its filled states, over all its element's atoms, and its marks are the means around their 10% and 90% points. Its count includes its share of the bonds, so a formally empty shell has one too.", "Energies are from the Fermi level, and states are counted down to −12 eV, or −17 for Ga 4s, Ga 4p, Sn 5s and Sn 5p. A shell may have gaps between its marks, so its centre is a mean and needn't be a level. Weight in a distant band can pull a mark far out, and the centre too.", "Densities of states are of both spins, and are converged to about 5%, except beside narrow peaks and in dips. Those at the Fermi level are averaged over about 0.1 eV, so beside a steep edge they take in its tail.", "The rest of the states lies in shells that aren't named, such as most elements' outer s, or in no orbital, as between the atoms. Most metals' empty p shells aren't projected on, so their neighbours' counts and shares take in part of that weight.", "The empty d shell of Ca is projected on for the shares, and not for the counts.", "The d shell of Ca is wide enough to take in part of the neighbours' states, so its weight at the Fermi level can be too high.", "These states are calculated without spin–orbit coupling, which would split Pt 5d and Sn 5p."], "structure": {"cell": {"a": 4.426, "c": 10.936}, "sites": [["Ca", "2g", 0, 0.5, 0.2537], ["Pt", "1a", 0, 0, 0], ["Pt", "1b", 0.5, 0.5, 0], ["Pt", "2g", 0, 0.5, 0.6284], ["Ga", "1c", 0.5, 0.5, 0.5], ["Sn", "1d", 0, 0, 0.5], ["Sn", "2g", 0, 0.5, 0.8665]], "relaxed_in": "r²SCAN", "starting_structure": "a calculated one from the Alexandria database"}, "values": {"filled_shells": {"Pt 5d": {"electrons_per_atom": 9.1, "centre_eV": -3.55, "lower_mark_eV": -5.1, "upper_mark_eV": -2.0}, "Ga 4s": {"electrons_per_atom": 1.3, "centre_eV": -6.52, "lower_mark_eV": -9.6, "upper_mark_eV": -1.6}, "Ga 4p": {"electrons_per_atom": 2.3, "centre_eV": -3.41, "lower_mark_eV": -8.0, "upper_mark_eV": -0.4}, "Sn 5s": {"electrons_per_atom": 1.5, "centre_eV": -8.0, "lower_mark_eV": -9.9, "upper_mark_eV": -2.1}, "Sn 5p": {"electrons_per_atom": 2.9, "centre_eV": -3.54, "lower_mark_eV": -6.1, "upper_mark_eV": -0.5}}, "states_at_the_fermi_level_per_eV_per_atom": 0.46, "mean_states_per_eV_per_atom_in_ranges_from_the_fermi_level": {"−1.5 to 0 eV": 0.44, "−0.3 to 0 eV": 0.51, "0 to 0.3 eV": 0.44, "0 to 1.5 eV": 0.38}, "shares_at_the_fermi_level_percent": {"Sn 5p": 30, "Pt 5d": 29, "Ca 3d": 17, "Ga 4p": 10, "Sn 5s": 3, "Ga 4s": 1, "the rest": 10}, "states_at_the_fermi_level_per_eV_per_atom_of_its_element": {"Ca 3d": 0.38, "Pt 5d": 0.34, "Ga 4s": 0.047, "Ga 4p": 0.45, "Sn 5s": 0.045, "Sn 5p": 0.46}}, "ground_state": {"method": "r²SCAN", "program": "our DFT code", "energy_above_hull_meV_per_atom": 60, "magnetic_order": "none"}, "notes_on_the_results": {"notes": ["Within 1.5 eV of the Fermi level the density of states, per eV and atom and averaged over about 0.1 eV, is highest (0.63) at −0.40 eV. Within 1.5 eV of the Fermi level it is lowest (0.27) at +1.45 eV."]}, "run_times": {"this_property": ["Our DFT code, r²SCAN single point with density of states, 2 runs (10 atoms, 256 k-points, 1,350-point k-mesh for the density of states): 32 to 34 s each on 16 vCPUs (AMD EPYC).", "Of these, the runs added for the analysis of the shells (methods run: r²SCAN) used 8.5 vCPU-minutes.", "Of these, the runs added for the analysis of the Fermi level (methods run: r²SCAN) used 9.1 vCPU-minutes.", "A calculation may also rest on runs that weren't added for it."]}}